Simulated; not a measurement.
{"formula": "Sc3NiIr2Sn3", "space_group": "P-62m", "property": "orbital make-up of the electronic states", "method": {"name": "r²SCAN, with Löwdin's projections of the states", "program": "our DFT code", "known_error": "In our tests on 61 crystals, our DFT code and VASP agreed within 0.05 eV on a centre and 1 point on a share nine times in ten, but another choice of orbitals often changes a share by 10 to 60% of itself, and typically moves a centre by 0.1 eV, or by 0.3 for an early metal's d and 0.7 for a metal's p."}, "notes": ["Our DFT code projects the states on free atoms' orbitals, made orthogonal by Löwdin's method, and our own script averages over energy, so counts and shares are approximate.", "A shell's centre is the mean energy of the middle 80% of its filled states, over all its element's atoms, and its marks are the means around their 10% and 90% points. Its count includes its share of the bonds, so a formally empty shell has one too.", "Energies are from the Fermi level, and states are counted down to −12 eV, or −17 for Sc 3d, Sn 5s and Sn 5p. A shell may have gaps between its marks, so its centre is a mean and needn't be a level. Weight in a distant band can pull a mark far out, and the centre too.", "Densities of states are of both spins, and are converged to about 5%, except beside narrow peaks and in dips. Those at the Fermi level are averaged over about 0.1 eV, so beside a steep edge they take in its tail.", "The rest of the states lies in shells that aren't named, such as most elements' outer s, or in no orbital, as between the atoms. Most metals' empty p shells aren't projected on, so their neighbours' counts and shares take in part of that weight.", "The d shell of Sc is wide enough to take in part of the neighbours' states, so its weight in the filled states and at the Fermi level can be too high.", "These states are calculated without spin–orbit coupling, which would split Ir 5d and Sn 5p."], "values": {"filled_shells": {"Sc 3d": {"electrons_per_atom": 1.9, "centre_eV": -2.34, "lower_mark_eV": -5.7, "upper_mark_eV": -0.4}, "Ni 3d": {"electrons_per_atom": 8.9, "centre_eV": -2.25, "lower_mark_eV": -3.5, "upper_mark_eV": -1.3}, "Ir 5d": {"electrons_per_atom": 8.1, "centre_eV": -2.67, "lower_mark_eV": -4.1, "upper_mark_eV": -1.3}, "Sn 5s": {"electrons_per_atom": 1.4, "centre_eV": -8.15, "lower_mark_eV": -10.1, "upper_mark_eV": -3.6}, "Sn 5p": {"electrons_per_atom": 3.0, "centre_eV": -3.45, "lower_mark_eV": -6.5, "upper_mark_eV": -0.8}}, "states_at_the_fermi_level_per_eV_per_atom": 0.19, "mean_states_per_eV_per_atom_in_ranges_from_the_fermi_level": {"−1.5 to 0 eV": 0.56, "−0.3 to 0 eV": 0.28, "0 to 0.3 eV": 0.2, "0 to 1.5 eV": 0.39}, "shares_at_the_fermi_level_percent": {"Sc 3d": 40, "Sn 5p": 25, "Ir 5d": 18, "Ni 3d": 6, "Sn 5s": 1, "the rest": 10}, "states_at_the_fermi_level_per_eV_per_atom_of_its_element": {"Sc 3d": 0.23, "Ni 3d": 0.1, "Ir 5d": 0.16, "Sn 5s": 0.007, "Sn 5p": 0.14}}, "structure": {"cell": {"a": 7.507, "c": 3.34}, "sites": [["Sc", "3f", 0.3962, 0, 0], ["Ni", "1a", 0, 0, 0], ["Ir", "2d", "1/3", "2/3", 0.5], ["Sn", "3g", 0.733, 0, 0.5]], "relaxed_in": "r²SCAN", "starting_structure": "a calculated one from the Open Quantum Materials Database"}, "ground_state": {"method": "r²SCAN", "program": "our DFT code", "energy_above_hull_meV_per_atom": 0, "magnetic_order": "none"}, "notes_on_the_results": {"notes": ["Within 1.5 eV of the Fermi level the density of states, per eV and atom and averaged over about 0.1 eV, is highest (1.02) at the lower end of that range. Within 1.5 eV of the Fermi level it is lowest (0.17) at +0.05 eV."]}, "run_times": {"this_property": ["Our DFT code, r²SCAN single point with density of states (9 atoms, 396 k-points, 2,000-point k-mesh for the density of states): 25 s on 16 vCPUs (AMD EPYC)."]}}